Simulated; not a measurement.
{"formula": "Ba3Pd4In4", "space_group": "Immm", "property": "optical response and colour of a metal", "method": {"name": "r²SCAN", "program": "dft", "known_error": "In our tests on 21 metals, its reflectance near 633 nm missed the measured one by 4 percentage points in the median, but by 19 to 28 in copper, TiN and AuAl₂, and in an earlier test by 38 in VN."}, "notes": ["The spectrum is that of independent particles, without local fields or spin–orbit coupling. The free electrons' damping isn't calculated, but taken as 0.1 eV. The transitions between bands are smeared by 0.1 eV, and their lifetimes, which would smooth peaks and dips, are left out.", "A reflectance is a flat surface's at normal incidence, and the colour is that of its mirror reflection in daylight. They and ε are means over polarisations. The film is free-standing and has that mean ε, and the sunlight is AM1.5G. The sphere is far smaller than the wavelength, and a value for a range is a mean over photon energy. The dip is the lowest clear local minimum from 390 to 750 nm, and its place is only rough.", "The lowest plasmon is taken as the first energy at which ε₁ rises through zero with an ε₂ under 2, or under 5 if that zero is sharp. The strongest peak of energy loss can lie far higher. Over 8 eV ε₁ often grazes zero, so the plasmon can be many eV wide, and another zero could have counted. Its energy hasn't been tested against measurement."], "values": {"unscreened_plasma_energy_of_free_electrons_eV": 3.35, "least_unscreened_plasma_energy_over_polarisations_eV": 2.86, "polarisation_of_plasmon_and_onset": "along a", "lowest_plasmon_eV": 10.96, "interband_onset_eV": null, "reflectance_percent": {"450 nm": 53, "550 nm": 44, "633 nm": 53, "650 nm": 54}, "permittivity_at_633_nm": {"ε1": -2.8, "ε2": 15}, "dip_in_reflectance": {"wavelength_nm": 520, "reflectance_percent": 42}, "interband_ε2": {"0.5 eV": 45, "0.75 eV": 31, "1 eV": 24, "1.25 eV": 21, "1.5 eV": 22, "2 eV": 14, "3 eV": 13, "5 eV": 4.2}, "plasmonic_quality_−ε1/ε2_at_633_nm": 0.19, "colour_CIELAB": {"L*": 73, "a*": 9, "b*": -6, "C*": 11}, "sunlight_absorbed_by_an_opaque_piece_percent": 45, "daylight_through_a_10_nm_film_percent": 34, "width_of_hyperbolic_range_eV": 0.0, "absorption_of_a_small_sphere_in_water_um2_per_um3": {"400 to 700 nm": 17, "700 to 1350 nm": 6.6}, "mean_interband_ε2_from_800_to_2500_nm": 27}, "structure": {"cell": {"a": 4.456, "b": 8.268, "c": 15.334}, "sites": [["Ba", "2a", 0, 0, 0], ["Ba", "4j", 0.5, 0, 0.3849], ["Pd", "4h", 0, 0.2236, 0.5], ["Pd", "4i", 0, 0, 0.2221], ["In", "8l", 0, 0.3067, 0.3224]], "relaxed_in": "r²SCAN", "starting_structure": "a calculated one from the Alexandria database"}, "ground_state": {"method": "r²SCAN", "program": "dft", "energy_above_hull_meV_per_atom": 6, "magnetic_order": "none"}, "notes_on_the_results": {"notes": ["The free electrons' plasma energy is 3.35 eV (3.9 along a, 2.9 along b and 3.2 along c). The plasmon is given for light polarised along a, where the crystal conducts best. That polarisation's ε₁ first rises through zero at 1.25 eV, but with an ε₂ of 21 that is too damped to count as a plasmon. The lowest zero that is sharp, or has little loss, is the plasmon at 10.96 eV.", "Up to 8 eV, the mean ε₂ of the transitions between bands has a local peak of 17 at 2.7 eV. For light polarised along a, the ε₂ of the transitions between bands is already over 1 at 0.3 eV, the lowest energy that is looked at, so no onset is given. A clear window, in which it stays under 1 just above the plasmon, is looked for only where the plasmon lies under 5 eV.", "Between 0.5 and 5 eV, a small sphere of it in water absorbs with its most prominent peak at 2.21 eV, where its cross-section for each volume is 18 μm² per μm³ and ε is 1.4 + 11i for the polarisation that absorbs most. By 5 eV that cross-section has risen further, to 103. The sphere's plasmon needs ε₁ near −3.5 and a small ε₂.", "From 1.23 eV to 1.72 eV, ε₁ is negative for one polarisation and positive for another, and that is the widest of several such stretches. But to count as hyperbolic it has to be larger in size than ε₂ in both, and no such range is 0.05 eV wide. Within that stretch it comes nearest at 1.55 eV, where ε is −5.4 + 22i along a, 4.6 + 20i along b and −1.8 + 22i along c."]}, "run_times": {"this_property": ["r²SCAN single point with independent-particle optics (11 atoms, 240 k-points, 60-point k-mesh for the optics, 192 bands, k·p interpolation between the k-points): 1.7 min on 4 vCPUs (AMD EPYC)."]}}